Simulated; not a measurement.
{"formula": "La2MgPt3Ge4", "space_group": "P-4m2", "property": "Bader charges", "method": {"name": "r²SCAN, with Bader's analysis of the density", "program": "our DFT code", "known_error": "In our tests on over 100 crystals, our DFT code's and VASP's mean charges of an element differed by 0.01 e in the median, and by about 0.3 e at most, in perchlorates, where our DFT code's match a calculation with all the electrons."}, "notes": ["Sites are numbered by element in the order of the structure's list, and are given only where an element's atoms differ by 0.05 e or more.", "A Bader charge is not an oxidation state: in a salt it's usually smaller, and in an alloy it also counts how the atoms share the space.", "Our own script averages the atoms' charges, and gives any maximum of the density on a bond between two like atoms of a non-metal or metalloid to those atoms.", "Electrons between the atoms, as in an electride, count as an atom's unless the density has a maximum there.", "The values leave out spin–orbit coupling."], "structure": {"cell": {"a": 4.351, "c": 10.534}, "sites": [["La", "2g", 0, 0.5, 0.2588], ["Mg", "1a", 0, 0, 0], ["Pt", "1b", 0.5, 0.5, 0], ["Pt", "2g", 0, 0.5, 0.6185], ["Ge", "1c", 0.5, 0.5, 0.5], ["Ge", "1d", 0, 0, 0.5], ["Ge", "2g", 0, 0.5, 0.8562]], "relaxed_in": "r²SCAN", "starting_structure": "a calculated one from the Alexandria database"}, "values": {"mean_charges_e": {"La": 1.61, "Mg": 1.56, "Pt": -1.32, "Ge": -0.21}, "charges_of_unlike_sites_e": {"Pt1": -1.38, "Pt2": -1.29, "Ge1": 0.31, "Ge2": 0.32, "Ge3": -0.73}, "mean_basin_volumes_Å3": {"La": 21.6, "Mg": 6.1, "Pt": 24.6, "Ge": 19.0}}, "ground_state": {"method": "r²SCAN", "program": "our DFT code", "energy_above_hull_meV_per_atom": 13, "magnetic_order": "none"}, "run_times": {"this_property": ["Our DFT code, r²SCAN single point with Bader charges (10 atoms, 432 k-points): 29 s on 4 vCPUs (AMD EPYC)."]}}